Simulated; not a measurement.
{"formula": "ZrSn2", "space_group": "Fddd", "property": "relaxed structure and formation energy", "method": {"name": "r²SCAN", "program": "dft", "known_error": "On alloys and other crystals with few anions or none in our tests, it missed measured formation enthalpies by 0.05 eV per atom and volumes by 1.5% on average."}, "notes": ["A learned potential took the relaxation's first steps, and DFT finished it. No distortion of lower symmetry was looked for, except any that an order of spins or orbitals brings, so the crystal may be unstable against one.", "The values with spin–orbit coupling rest on a further run, with no atom moved. All the others leave it out.", "The hull is built from a list of measured and predicted phases of these elements, in the same method. Most of those were relaxed by a learned potential and then loosely by DFT, which in a few left the potential's cell as it was.", "In our tests the cohesive energies of 22 transition metals missed by 0.4 eV per atom on average, and a compound carries its elements' errors in proportion.", "The states at the Fermi level are averaged over about 0.1 eV.", "The formation energy is relative to ω-Zr (lower in r²SCAN than its usual form) and grey Sn.", "r²SCAN puts grey tin, the reference for Sn, about 0.1 eV per atom too far below white tin, the metal (against the real difference in Mehl et al., arXiv:2010.07168). So a metal's formation energy can be about 0.1 eV too high for each Sn atom, as our fit to measured intermetallics also finds, with a wide scatter. That changes its energy above the hull only where elemental Sn is a competing phase."], "values": {"formation_energy_eV_per_atom": -0.435, "energy_above_hull_meV_per_atom": 0, "cohesive_energy_eV_per_atom": 4.51, "band_gap_eV": 0.0, "states_at_fermi_level_per_eV_per_atom": 0.34, "unenhanced_sommerfeld_coefficient_mJ_per_K2_per_mol_of_atoms": 0.79, "density_g_per_cm3": 7.98, "volume_Å3_per_atom": 22.8, "magnetic_order": "none", "formation_energy_with_spin_orbit_eV_per_atom": -0.435, "band_gap_with_spin_orbit_eV": 0.0, "states_at_fermi_level_with_spin_orbit_per_eV_per_atom": 0.34, "dimensions_of_bonding": 3, "is_polar": false, "nearest_neighbours_Å": {"Zr–Sn": 2.97}, "neighbours": {"Zr": "10 Sn (4 at 2.97, 2 at 3.20 and 4 at 3.28 Å) and 4 Zr at 3.75 Å", "Sn": "5 Zr (2 at 2.97, 1 at 3.20 and 2 at 3.28 Å) and 5 Sn (2 at 2.99, 2 at 3.25 and 1 at 3.27 Å)"}, "lowest_mixture_of_other_formulas": [{"formula": "Zr5Sn4", "space_group": "P6_3/mcm", "share_of_atoms": 0.6, "formation_energy_eV_per_atom": -0.65, "structure_is_from": "the Materials Project"}, {"formula": "Sn", "share_of_atoms": 0.4}], "energy_above_that_mixture_meV_per_atom": -45}, "structure": {"origin_choice": 2, "cell": {"a": 5.686, "b": 9.666, "c": 9.954}, "sites": [["Zr", "8a", 0.125, 0.125, 0.125], ["Sn", "16f", 0.125, 0.456, 0.125]], "relaxed_in": "r²SCAN", "before_relaxation": {"source": "a calculated one from the Materials Project", "space_group": "Fddd", "origin_choice": 2, "cell": {"a": 5.705, "b": 9.662, "c": 9.942}, "sites": [["Zr", "8a", 0.125, 0.125, 0.125], ["Sn", "16f", 0.125, 0.4558, 0.125]]}}, "notes_on_the_results": {"notes": ["Learned potentials relaxed some other structures of this formula and put them higher, and DFT didn't calculate them, so one may still be lower. The nearest are in space groups P6_222 and Cmcm, and are estimated to lie about 10 and 10 meV per atom higher.", "The relaxed crystal is itself among the listed phases, one from the Materials Project, and the Materials Project or the COD lists a sample in its space group.", "No lower state came from starting with parallel spins."]}, "run_times": {"relaxation_and_ground_state": ["r²SCAN single point, 5 runs (6 atoms): from 4 s (240 k-points, light settings) to 19 s (240 k-points, spin-polarised, light settings) on 4 vCPUs (AMD EPYC), summing to 50 s.", "r²SCAN relaxation (6 atoms, 288 k-points, 5 steps): 22 s on 4 vCPUs (AMD EPYC).", "r²SCAN single point with band energies (6 atoms, 7×7×7 k-mesh, bands at 280 k-points): 7 s on 16 vCPUs (AMD EPYC).", "r²SCAN single point with density of states (6 atoms, 5×5×5 k-mesh, 10×10×10 k-mesh for the density of states): 8 s on 4 vCPUs (AMD EPYC).", "r²SCAN+SOC single point with density of states (6 atoms, 5×5×5 k-mesh, 10×10×10 k-mesh for the density of states): 23 s on 16 vCPUs (AMD EPYC).", "Together these used 13 vCPU-minutes."]}}